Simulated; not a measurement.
{"formula": "SbBO3", "space_group": "Cc", "property": "effective masses", "method": {"name": "r²SCAN+rVV10 without spin–orbit coupling or phonons, as the bare bands' conductivity masses, averaged over each edge's carriers at 300 K", "program": "The DFT code and BoltzTraP2 26.3.1", "known_error": "In our tests against HSE06 with spin–orbit coupling, r²SCAN's mean masses were 8% off for the electrons of 12 semiconductors and 13% off for the holes of nine, which were mostly too light."}, "notes": ["The layers lie in the ab plane.", "A carrier's mass is the harmonic mean over directions.", "The distance to the next band is the least at one k-point, among the states within 0.1 eV of the edge.", "Spin–orbit coupling on its heavy atoms can change the masses markedly.", "Coordinates of k are in the reciprocal axes of the conventional cell.", "The remaining notes are on the crystal's structure and ground state.", "The gap in r²SCAN+rVV10 is typically 20 to 30% too narrow, by our tests."], "structure": {"cell": {"a": 4.904, "b": 8.783, "c": 6.389, "beta": 96.12}, "sites": [["Sb", "4a", 0, 0.1587, 0], ["B", "4a", 0.0065, 0.473, 0.8324], ["O", "4a", 0.0665, 0.3219, 0.7949], ["O", "4a", 0.1972, 0.4188, 0.2935], ["O", "4a", 0.2555, 0.0073, 0.894]], "relaxed_in": "r²SCAN+rVV10", "starting_structure": "a calculated one from the Alexandria database"}, "values": {"electron_mass_mₑ": 1.3, "electron_masses_by_direction_mₑ": {"at 5° from c": 0.74, "at 5° from the normal to the bc plane": 1.4, "along b": 6.4}, "electron_mass_within_layers_mₑ": 2.2, "electron_density_of_states_mass_mₑ": 2.6, "effective_density_of_conduction_states_at_300_K_per_cm3": 1.1e+20, "conduction_bottom_at": "near k = (0.53, 0, 0)", "distance_to_the_next_conduction_band_eV": 0.96, "hole_mass_mₑ": 1.3, "hole_masses_by_direction_mₑ": {"at 10° from [10−1]": 0.98, "at 25° from [101]": 1.5, "along b": 1.7}, "hole_mass_within_layers_mₑ": 1.5, "hole_density_of_states_mass_mₑ": 2.1, "effective_density_of_valence_states_at_300_K_per_cm3": 7.4e+19, "valence_top_at": "near k = (0.3, 0, 0.25)", "distance_to_the_next_valence_band_eV": 0.73}, "ground_state": {"method": "r²SCAN+rVV10", "program": "dft", "energy_above_hull_meV_per_atom": 93, "magnetic_order": "none"}, "notes_on_the_results": {"notes": ["The remaining notes are on the crystal's structure and ground state.", "Another structure of this formula, one built by analogy with a form of BiBO₃, in space group P2_1/c, lies 59 meV per atom below the crystal."]}, "run_times": {"this_property": ["r²SCAN+rVV10 single point with band energies, 5 runs (10 atoms, 75 k-points): from 8 s (bands at 130 k-points) to 12 s (bands at 320 k-points) on 16 vCPUs (AMD EPYC), summing to 50 s.", "r²SCAN+rVV10 single point with band energies (10 atoms, 75 k-points, bands at 2 k-points): 9 s on 4 vCPUs (AMD EPYC).", "BoltzTraP2, band interpolation and Boltzmann transport (10 atoms, 3 bands, 628 irreducible k-points): 8 s on 4 vCPUs (Intel Xeon).", "Together these used 14 vCPU-minutes."]}}